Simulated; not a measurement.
{"formula": "Mg3GeI8", "space_group": "R-3m", "property": "relaxed structure and formation energy", "method": {"name": "r²SCAN+rVV10", "program": "our DFT code", "known_error": "On layered crystals in our tests, it missed measured formation enthalpies by 0.08 eV per atom and volumes by 1.9% on average. Its competing phases and elements may have used any of our builds. Put on one zero, their energies agreed within 0.13 meV per atom in nine of ten, but about one magnetic run in fifty ended in another state."}, "notes": ["A learned potential took the relaxation's first steps, and DFT finished it. No distortion of lower symmetry was looked for, except any that an order of spins or orbitals brings, so the crystal may be unstable against one.", "The values with spin–orbit coupling rest on a further run, with no atom moved. All the others leave it out. In our tests on six compounds, our DFT code and VASP differed by 0.01 eV per atom on average in the coupling's effect on the formation energy.", "The hull is built from a list of measured and predicted phases of these elements, in the same method. Most of those were relaxed by a learned potential and then loosely by DFT, which in a few left the potential's cell as it was.", "A label such as I1 counts that element's sites, in the structure's order.", "The formation energy is relative to hcp Mg, diamond Ge and solid I₂.", "The gap of a halide in r²SCAN+rVV10 is typically 25 to 35% too narrow, by our tests."], "structure": {"cell": {"a": 8.356, "c": 20.709}, "sites": [["Mg", "9d", 0.5, 0, 0.5], ["Ge", "3b", 0, 0, 0.5], ["I", "6c", 0, 0, 0.247], ["I", "18h", 0.1634, 0.8366, 0.085]], "relaxed_in": "r²SCAN+rVV10", "before_relaxation": {"source": "a calculated one from the Alexandria database", "space_group": "C2/m", "cell": {"a": 14.663, "b": 8.47, "c": 9.155, "beta": 123.04}, "sites": [["Mg", "2a", 0, 0, 0], ["Mg", "4e", 0.25, 0.25, 0], ["Ge", "2b", 0, 0.5, 0], ["I", "4i", 0.2407, 0, 0.2172], ["I", "4i", 0.2546, 0, 0.7794], ["I", "8j", 0.0101, 0.2444, 0.7794]]}}, "values": {"formation_energy_eV_per_atom": -0.991, "energy_above_hull_meV_per_atom": 3, "cohesive_energy_eV_per_atom": 2.75, "band_gap_eV": 2.73, "gap_is_direct": false, "least_direct_gap_eV": 3.0, "density_g_per_cm3": 4.62, "volume_Å3_per_atom": 34.79, "magnetic_order": "none", "formation_energy_with_spin_orbit_eV_per_atom": -0.973, "band_gap_with_spin_orbit_eV": 2.67, "least_direct_gap_with_spin_orbit_eV": 2.9, "dimensions_of_bonding": 2, "is_polar": false, "nearest_neighbours_Å": {"Mg–I": 2.93, "Ge–I": 2.98}, "neighbours": {"Mg": "6 I at 2.93 Å [MgI₆ octahedron]", "Ge": "6 I at 2.98 Å [GeI₆ octahedron]", "I1": "3 Mg at 2.93 Å", "I2": "2 Mg at 2.93 Å and 1 Ge at 2.98 Å"}, "lowest_mixture_of_other_formulas": [{"formula": "MgI2", "space_group": "P-3m1", "share_of_atoms": 0.75, "formation_energy_eV_per_atom": -1.223, "structure_is_from": "the Materials Project"}, {"formula": "GeI2", "space_group": "R-3m", "share_of_atoms": 0.25, "formation_energy_eV_per_atom": -0.307, "structure_is_from": "the Materials Project"}], "energy_above_that_mixture_meV_per_atom": 3}, "notes_on_the_results": {"notes": ["The crystal's relaxation began in space group C2/m with 12 atoms in the primitive cell, and ended within 0.03 Å of the higher symmetry of space group R-3m.", "Through its 6 I, Mg shares edges with 4 Mg and 2 Ge. Through its 6 I, Ge shares edges with 6 Mg.", "The strongest bonds, judged by their lengths, form layers, and the shortest contact between those is I–I at 4.24 Å.", "No other structure of this formula was found to lie lower.", "No moments survive from a start with parallel spins.", "The band gap is indirect, from a point near k = (0.2, 0.4, 1) to the zone-boundary point k = (0.5, 0, 0.5). The least direct gap lies at the zone-boundary point k = (0.5, 0, 0.5). Here k is in the reciprocal axes of the conventional cell."]}, "run_times": {"relaxation_and_ground_state": ["The learned potential PET-MAD, first guess at the structure, which DFT may not use (12 atoms): 12 s on 4 vCPUs (Intel Xeon).", "Our DFT code, r²SCAN+rVV10 single point, 2 runs (12 atoms): 10 s (16 k-points) and 29 s (24 k-points, spin-polarised) on 4 vCPUs (Intel Xeon).", "Our DFT code, r²SCAN+rVV10 relaxation, 2 runs (12 atoms): 8 s (24 k-points, 6 steps) and 10 s (120 k-points, 2 steps) on 16 vCPUs (Intel Xeon).", "Our DFT code, r²SCAN+rVV10 single point with band energies, 3 runs (12 atoms, 3×3×3 k-mesh): from 9 s (bands at 30 k-points) to 17 s (bands at 63 k-points) on 16 vCPUs (Intel Xeon), summing to 39 s.", "Our DFT code, r²SCAN+rVV10+SOC single point with band energies (12 atoms, 16 k-points, bands at 11 k-points): 11 s on 16 vCPUs (AMD EPYC).", "Together these used 22 vCPU-minutes."]}}